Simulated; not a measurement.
{"formula": "Ca2Pd5InGe2", "space_group": "P4/mbm", "property": "relaxed structure and formation energy", "method": {"name": "r²SCAN", "program": "dft", "known_error": "On alloys and other crystals with few anions or none in our tests, it missed measured formation enthalpies by 0.05 eV per atom and volumes by 1.5% on average. Its competing phases and elements may have used any of our builds. Put on one zero, their energies agreed within 0.13 meV per atom in nine of ten, but about one magnetic run in fifty ended in another state."}, "notes": ["A learned potential took the relaxation's first steps, and DFT finished it. No distortion of lower symmetry was looked for, except any that an order of spins or orbitals brings, so the crystal may be unstable against one.", "The hull is built from a list of measured and predicted phases of these elements, in the same method. Most of those were relaxed by a learned potential and then loosely by DFT, which in a few left the potential's cell as it was.", "In our tests the cohesive energies of 22 transition metals missed by 0.4 eV per atom on average, and a compound carries its elements' errors in proportion.", "The states at the Fermi level are averaged over about 0.1 eV.", "A label such as Pd1 counts that element's sites, in the structure's order.", "Our list of phases has no other structure of this formula, so none was compared."], "structure": {"cell": {"a": 10.155, "c": 3.562}, "sites": [["Ca", "4g", 0.1744, 0.6744, 0], ["Pd", "2c", 0, 0.5, 0.5], ["Pd", "8j", 0.061, 0.2085, 0.5], ["In", "2a", 0, 0, 0], ["Ge", "4g", 0.3749, 0.8749, 0]], "relaxed_in": "r²SCAN", "before_relaxation": {"source": "a calculated one from the Alexandria database", "space_group": "P4/mbm", "cell": {"a": 10.298, "c": 3.553}, "sites": [["Ca", "4g", 0.1745, 0.6745, 0], ["Pd", "2c", 0, 0.5, 0.5], ["Pd", "8j", 0.0598, 0.2082, 0.5], ["In", "2a", 0, 0, 0], ["Ge", "4g", 0.3743, 0.8743, 0]]}}, "values": {"formation_energy_eV_per_atom": -0.68, "energy_above_hull_meV_per_atom": 71, "cohesive_energy_eV_per_atom": 4.16, "band_gap_eV": 0.0, "states_at_fermi_level_per_eV_per_atom": 0.38, "unenhanced_sommerfeld_coefficient_mJ_per_K2_per_mol_of_atoms": 0.89, "density_g_per_cm3": 7.89, "volume_Å3_per_atom": 18.37, "magnetic_order": "none", "dimensions_of_bonding": 3, "is_polar": false, "nearest_neighbours_Å": {"Pd–Ge": 2.53, "Pd–In": 2.84, "Ca–Ge": 2.88}, "neighbours": {"Ca": "3 Ge (1 at 2.88 and 2 at 3.08 Å), 10 Pd (2 at 3.07, 4 at 3.21 and 4 at 3.24 Å) and 2 Ca at 3.56 Å", "Pd1": "4 Ge at 2.53 Å, 4 Pd at 3.02 Å and 4 Ca at 3.07 Å", "Pd2": "2 Ge at 2.54 Å (89° apart), 2 In at 2.84 Å, 3 Pd (1 at 3.02 and 2 at 3.12 Å) and 4 Ca (2 at 3.21 and 2 at 3.24 Å)", "In": "8 Pd at 2.84 Å [cube]", "Ge": "6 Pd (2 at 2.53 and 4 at 2.54 Å) and 3 Ca (1 at 2.88 and 2 at 3.08 Å)"}, "shortest_distances_of_other_pairs_Å": {"In–In": 3.56, "Ge–Ge": 3.56, "Ca–In": 3.75}, "lowest_mixture_of_other_formulas": [{"formula": "CaPd2Ge", "space_group": "Pnma", "share_of_atoms": 0.619, "formation_energy_eV_per_atom": -0.793, "structure_is_from": "Alexandria"}, {"formula": "Pd13In9", "space_group": "P-3m1", "share_of_atoms": 0.207, "formation_energy_eV_per_atom": -0.588, "structure_is_by_analogy": true}, {"formula": "Ca5Pd6Ge6", "space_group": "Im-3m", "share_of_atoms": 0.128, "formation_energy_eV_per_atom": -0.825, "structure_is_from": "the Materials Project"}, {"formula": "CaPd3In2", "space_group": "P6mm", "share_of_atoms": 0.045, "formation_energy_eV_per_atom": -0.715, "structure_is_from": "our own calculations"}], "energy_above_that_mixture_meV_per_atom": 71}, "notes_on_the_results": {"notes": ["The formation energy is relative to fcc Ca, fcc Pd (ferromagnetic in r²SCAN, unlike the real metal; the moments lower that metal by about 10 meV per Pd atom), tetragonal In and diamond Ge.", "No lower state came from starting with parallel spins."]}, "run_times": {"relaxation_and_ground_state": ["The learned potential PET-MAD, first guess at the structure, which DFT may not use (20 atoms): 9 s on 4 vCPUs (AMD EPYC).", "r²SCAN single point, 4 runs (20 atoms): from 28 s (90 k-points, light settings) to 60 s (90 k-points, spin-polarised, light settings) on 4 vCPUs (Intel Xeon), summing to 3.2 min.", "r²SCAN single point (20 atoms, 252 k-points): 30 s on 16 vCPUs (Intel Xeon).", "r²SCAN relaxation, 2 runs (20 atoms): 29 s (108 k-points, 6 steps) and 36 s (252 k-points, 5 steps) on 16 vCPUs (Intel Xeon).", "r²SCAN single point with band energies (20 atoms, 112 k-points, bands at 90 k-points): 28 s on 16 vCPUs (Intel Xeon).", "Together these used 46 vCPU-minutes."]}}